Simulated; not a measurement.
{"formula": "Ti2Co3Si2", "space_group": "R3m", "property": "magnetic ground state among collinear orders", "method": {"name": "r²SCAN", "program": "dft", "known_error": "On metals of V to Ni other than oxides and halides in our tests, it told rightly whether a magnet has a net moment or is an antiferromagnet in 82 of 96, made strong magnets' net moments 14% too large on average, and gave moments to 13 of 22 that have no magnetic order. Its competing phases and elements may have used any of our builds. Put on one zero, their energies agreed within 0.13 meV per atom in nine of ten, but about one magnetic run in fifty ended in another state."}, "notes": ["The moments are spins alone, and a site's is that within a sphere whose radius is about 0.4 of its atom's shortest bond.", "A label such as Ti1 counts that element's sites, in the structure's order.", "The polarisation is averaged over about 0.1 eV.", "r²SCAN puts the magnetic metals Cr, Fe and Co too low in energy beside many of their compounds, so one that has been made can seem unstable, most of all where that element is among its competing phases.", "r²SCAN can give a metal moments that are too large, or that the real one lacks, and can choose the wrong order."], "caution": "Some of these results are doubtful; see the notes after them.", "structure": {"cell": {"a": 3.96, "c": 19.391}, "sites": [["Ti", "3a", 0, 0, 0], ["Ti", "3a", 0, 0, 0.488], ["Co", "3a", 0, 0, 0.1216], ["Co", "3a", 0, 0, 0.6166], ["Co", "3a", 0, 0, 0.8717], ["Si", "3a", 0, 0, 0.2473], ["Si", "3a", 0, 0, 0.7425]], "relaxed_in": "r²SCAN", "starting_structure": "a guess, made by putting other elements into another crystal's structure, and relaxing or resizing it with learned potentials"}, "values": {"magnetic_order": "ferromagnetic", "kind_of_order_is_decided_in_this_method": false, "net_moment_μB_per_formula_unit": 1.0, "magnetisation_T": 0.13, "site_moments_μB": {"Ti1": -0.12, "Ti2": -0.09, "Co1": 0.43, "Co2": 0.12, "Co3": 0.92}, "spin_polarisation_at_fermi_level_percent": 100, "whole_band_gap_of_the_insulating_spin_eV": 1.24, "list_of_orders": [{"order": "parallel spins", "energy_meV_per_magnetic_atom": 0}, {"order": "spins opposed in 1/6 of the Co2–Co3 pairs at 2.74 Å and half of the Co1–Co3 pairs at 4.85 Å", "energy_meV_per_magnetic_atom": 12.3}, {"order": "spins opposed in 1/4 of the Co1–Co3 pairs at 4.85 Å", "energy_meV_per_magnetic_atom": 17.9}]}, "ground_state": {"method": "r²SCAN", "program": "dft", "energy_above_hull_meV_per_atom": 48}, "notes_on_the_results": {"notes": ["By their coarse meshes of k-points, the list's energies can be several meV off.", "The magnetic order is undecided, since the lowest states are too close to rank with confidence. One of them has opposed spins and no net moment, and the values are for another.", "This is the lowest state found from ten collinear starts. The list's distances and energies, per magnetic atom, are from rougher runs with fewer k-points, on the structure relaxed from parallel spins. With the two compared states relaxed and with the full k-points, the best other state lies 2.5 meV per magnetic atom higher. The best other state turns over less often than the simplest orders do, as with two layers up and two down, or unevenly, as with one spin in four. Against parallel spins, the lowest of the simplest lies at +17.6 meV per magnetic atom with the full k-points. The list leaves out further states, from +31 up. The atoms that count as magnetic here are 1/3 of the Co.", "It is a half-metal, with its gap in the minority spin."]}}